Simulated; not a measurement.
{"formula": "Ta4Nb3Mo4", "space_group": "C2/m", "property": "orbital make-up of the electronic states", "method": {"name": "r²SCAN, with Löwdin's projections of the states", "program": "our DFT code", "known_error": "In our tests on 61 crystals, our DFT code and VASP agreed within 0.05 eV on a centre and 1 point on a share nine times in ten, but another choice of orbitals often changes a share by 10 to 60% of itself, and typically moves a centre by 0.1 eV, or by 0.3 for an early metal's d and 0.7 for a metal's p."}, "notes": ["Our DFT code projects the states on free atoms' orbitals, made orthogonal by Löwdin's method, and our own script averages over energy, so counts and shares are approximate.", "A shell's centre is the mean energy of the middle 80% of its filled states, over all its element's atoms, and its marks are the means around their 10% and 90% points. Its count includes its share of the bonds, so a formally empty shell has one too.", "Energies are from the Fermi level, and states are counted down to −17 eV. A shell may have gaps between its marks, so its centre is a mean and needn't be a level. Weight in a distant band can pull a mark far out, and the centre too.", "Densities of states are of both spins, and are converged to about 5%, except beside narrow peaks and in dips. Those at the Fermi level are averaged over about 0.1 eV, so beside a steep edge they take in its tail.", "The rest of the states lies in shells that aren't named, such as most elements' outer s, or in no orbital, as between the atoms. Most metals' empty p shells aren't projected on, so their neighbours' counts and shares take in part of that weight.", "These states are calculated without spin–orbit coupling, which would split Ta 5d."], "structure": {"cell": {"a": 28.843, "b": 4.511, "c": 2.891, "beta": 94.02}, "sites": [["Ta", "4i", 0.0901, 0, 0.707], ["Ta", "4i", 0.273, 0, 0.2061], ["Nb", "2a", 0, 0, 0], ["Nb", "4i", 0.3638, 0, 0.8912], ["Mo", "4i", 0.1817, 0, 0.4469], ["Mo", "4i", 0.4549, 0, 0.6398]], "relaxed_in": "r²SCAN", "starting_structure": "a calculated one from the Alexandria database"}, "values": {"filled_shells": {"Ta 5d": {"electrons_per_atom": 3.9, "centre_eV": -1.97, "lower_mark_eV": -3.8, "upper_mark_eV": -0.4}, "Nb 4d": {"electrons_per_atom": 4.2, "centre_eV": -1.98, "lower_mark_eV": -3.9, "upper_mark_eV": -0.4}, "Mo 4d": {"electrons_per_atom": 5.2, "centre_eV": -2.06, "lower_mark_eV": -3.8, "upper_mark_eV": -0.6}}, "states_at_the_fermi_level_per_eV_per_atom": 0.83, "mean_states_per_eV_per_atom_in_ranges_from_the_fermi_level": {"−1.5 to 0 eV": 1.22, "−0.3 to 0 eV": 0.98, "0 to 0.3 eV": 0.7, "0 to 1.5 eV": 0.52}, "shares_at_the_fermi_level_percent": {"Ta 5d": 36, "Nb 4d": 27, "Mo 4d": 23, "the rest": 15}, "states_at_the_fermi_level_per_eV_per_atom_of_its_element": {"Ta 5d": 0.82, "Nb 4d": 0.81, "Mo 4d": 0.52}}, "ground_state": {"method": "r²SCAN", "program": "our DFT code", "energy_above_hull_meV_per_atom": 58, "magnetic_order": "none"}, "notes_on_the_results": {"notes": ["Within 1.5 eV of the Fermi level the density of states, per eV and atom and averaged over about 0.1 eV, is highest (1.50) at −0.80 eV. It stays above half of that from −2.33 to +0.08 eV, which reaches beyond those 1.5 eV. Within 1.5 eV of the Fermi level it is lowest (0.43) at +0.55 eV."]}, "run_times": {"this_property": ["Our DFT code, r²SCAN single point with density of states (11 atoms, 768 k-points, 5,175-point k-mesh for the density of states): 2.6 min on 16 vCPUs (Intel Xeon)."]}}